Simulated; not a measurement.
{"formula": "Gd2Al3Ge4", "space_group": "Cmce", "property": "electric field gradients and quadrupole couplings", "method": {"name": "r²SCAN", "program": "dft", "known_error": "In our tests on 74 crystals, none a known magnet or with a U, 83 quadrupole couplings lay typically 10% from the measured ones, but small ones can be far off, and in four salts with nearly degenerate d orbitals Fe's Mössbauer splittings were mostly 1.6 to 3 times too large."}, "notes": ["The gradients are for atoms at rest. Vzz is the tensor's principal value of largest size. A coupling is the size of eQVzz/h, for the isotope's tabulated quadrupole moment Q (Stone, IAEA, INDC(NDS)-0833, 2021). A site's number counts its element's sites in the structure's order.", "Spin–orbit coupling is left out, which can move the gradients at and beside Gd. In our tests it moved some heavy elements' by next to nothing, and Bi's in Bi₂Se₃ by over half.", "The gradient at Gd is less sure than the known error says: in our tests on three metals, Gd's was 0.4 to 1.6 times the measured one.", "The gradients are those of the magnetic state, whose order, uneven filling of the orbitals or slight distortion can give a site a gradient or an asymmetry that the structure's symmetry forbids. Where it makes a site's atoms differ, the largest is given. An NQR line leaves out the hyperfine field of that order, which would split it.", "The remaining notes are on the crystal's structure and ground state.", "r²SCAN can choose the wrong magnetic order in a metal."], "caution": "Some of these results are doubtful; see the notes after them.", "structure": {"cell": {"a": 6.039, "b": 14.74, "c": 7.853}, "sites": [["Gd", "8f", 0, 0.1141, 0.4192], ["Al", "4a", 0, 0, 0], ["Al", "8e", 0.25, 0.2842, 0.25], ["Ge", "8e", 0.25, 0.4541, 0.25], ["Ge", "8f", 0, 0.1862, 0.0542]], "relaxed_in": "r²SCAN", "starting_structure": "a calculated one from the Materials Project"}, "values": {"sites": {"Gd": {"Vzz_1e21_V_per_m2": 2.4, "asymmetry": 0.76, "isotope": "155Gd", "quadrupole_coupling_size_MHz": 73.6, "highest_NQR_line_MHz": 40.2}, "Al1": {"Vzz_1e21_V_per_m2": 2.13, "asymmetry": 0.59, "Vzz_axis": "at 86° to its shortest bond (to Ge)", "isotope": "27Al", "quadrupole_coupling_size_MHz": 7.54, "highest_NQR_line_MHz": 2.14}, "Al2": {"Vzz_1e21_V_per_m2": 2.46, "asymmetry": 0.86, "Vzz_axis": "at 90° to its shortest bond (to Ge)", "isotope": "27Al", "quadrupole_coupling_size_MHz": 8.73, "highest_NQR_line_MHz": 2.36}, "Ge1": {"Vzz_1e21_V_per_m2": 9.56, "asymmetry": 0.11, "isotope": "73Ge", "quadrupole_coupling_size_MHz": 45.3, "highest_NQR_line_MHz": 7.54}, "Ge2": {"Vzz_1e21_V_per_m2": 7.12, "asymmetry": 0.49, "isotope": "73Ge", "quadrupole_coupling_size_MHz": 33.7, "highest_NQR_line_MHz": 5.51}}}, "ground_state": {"method": "r²SCAN", "program": "dft", "energy_above_hull_meV_per_atom": 45, "magnetic_order": "ferromagnetic", "kind_of_order_is_decided_in_this_method": false}, "notes_on_the_results": {"notes": ["By Löwdin's projections, Al1's p orbital along the axis of Vzz holds 0.60 electrons, and the two across it 0.68 each on average; Al2's p orbital along the axis of Vzz holds 0.59 electrons, and the two across it 0.69 each on average. These counts move charge from anions to cations, so they compare only between sites with like neighbours, and to about 0.03 electron. In our tests an imbalance of under 0.2 electron followed the gradient poorly.", "At Gd, Ge1 and Ge2, a coarser mesh of k-points may change the gradient by up to a quarter, or by 0.04 × 10²¹ V/m² where it is small.", "Where the asymmetry is near 1, Vzz's sign and axis say little.", "The remaining notes are on the crystal's structure and ground state.", "The magnetic order is undecided, since the lowest states are too close to rank with confidence."]}, "run_times": {"this_property": ["r²SCAN single point with electric field gradients, 2 runs (18 atoms, spin-polarised): 69 s (300 k-points) and 1.9 min (600 k-points) on 16 vCPUs (AMD EPYC).", "r²SCAN single point (18 atoms, 300 k-points, spin-polarised): 88 s on 16 vCPUs (AMD EPYC).", "Together these used 71 vCPU-minutes."]}}